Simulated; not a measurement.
{"material": "amorphous Si₂Tm₂O₇ on 4H-SiC", "family": "amorphous insulators on GaN and silicon carbide", "design": {"channel": "4H-SiC", "host": "Si", "guest": "Tm", "share": 0.5, "nitrogen": 0}, "what": "one periodic stack of amorphous Si₂Tm₂O₇ and 4H-SiC(0001), with two interfaces", "formula": "Tm18C120H24O75Si138", "method": "Quenched from the melt with the learned potential PET-MAD, and partly relaxed in r²SCAN (our DFT code) with the channel's inner planes held. The barriers use this stack's line-up, HSE06 edges for the channel, and dielectric-dependent PBE0 edges for the vibrating glass. The channel is two mirrored halves, whose backs are capped with hydrogen and face each other across a gap.", "check_against_measurements": {"summary": "Barriers for holes were compared with 18 photoemission values from three groups, mostly of simple oxides on GaN. A change of insulator within one group's values was 0.63 eV off, against 1.03 eV for predicting no change, but among the metal oxides alone it was hardly better than predicting no change. Barriers for electrons failed the same check (1.6 eV off, no better than no change), and oxynitrides, the interface's own dipole and the other properties are unchecked.", "properties": {"barrier for holes": {"bar": "missed, with an error in a change of 0.63 eV, where 0.5 was allowed and predicting no change gives 1.03", "least_change_taken_as_resolved": "0.65 eV"}}, "failed": {"barrier for electrons": "an error in a change of 1.63 eV, against a bar of 0.50 and 1.60 for predicting no change"}}, "known_limit": "Against 12 measured cases on GaN and SiC, ten of this method's conduction edges were within about 0.8 eV, as often high as low. MgO's was about 3 eV too low, and that of an oxide of Al and Ti 1.5 eV too high. So a change in the barrier for electrons between insulators was no better than predicting none. Where our DFT code holds a lanthanide's 4f shell in the core, it uses pslibrary's PAW files with an added f projector. That projector was set by agreement with VASP, so a repeat in VASP isn't wholly independent.", "caveats": ["The learned potential treated Tm as Lu. DFT has Tm with its 4f shell in the core, so the edges leave out any 4f levels.", "By our own rule, a cell is partly crystallised if its cations' strongest Bragg peak is over half a perfect crystal's. Glassy ones have 0.15 to 0.4 of it, and some lie between.", "The hybrid's gaps of these glasses can miss those of real films by about 2 eV either way. Silica's is 9.9 eV against a measured 8.9 (Afanas'ev and Stesmans, 2000), and MgO's barriers on GaN are 2.3 eV for holes and 0.1 for electrons, against a measured 1.2 and 2.8 (Supardan and colleagues, 2019)."], "against_photoemission": "This very pair wasn't compared. In the check's SiO₂ on 4H-SiC, the insulator's conduction edge over the channel's valence edge is 0.13 eV above one group's measured value, and the barrier for holes is 0.88 eV above one group's measured value. This design may miss by another amount.", "quench_ps": 14.1, "partly_crystallised": false, "strongest_bragg_peak_of_the_cations": 0.226, "barriers_ev": {"electrons": 2.371, "holes": 1.788}, "r2scan_gap_at_one_k_point_ev": 3.022, "largest_force_left_ev_angstrom": 0.101, "structure_from_learned_potential": {"lattice_angstrom": [[9.228, 5.328, 0.0], [-9.228, 5.328, 0.0], [0.0, 0.0, 44.911]], "sites_fractional": [["Si", 0.9996, 0.5051, 0.6111], ["Si", 0.1638, 0.8357, 0.6097], ["Si", 0.9989, 0.0038, 0.6072], ["Si", 0.1669, 0.3355, 0.6107], ["Si", 0.3307, 0.6669, 0.6103], ["Si", 0.333, 0.167, 0.6113], ["Si", 0.4983, 0.5007, 0.6115], ["Si", 0.665, 0.8348, 0.6085], ["Si", 0.4993, 0.9992, 0.6115], ["Si", 0.6632, 0.3359, 0.6101], ["Si", 0.8319, 0.6698, 0.6089], ["Si", 0.8297, 0.1711, 0.6104], ["C", 0.1653, 0.6684, 0.5962], ["C", 0.334, 0.0016, 0.5968], ["C", 0.1673, 0.169, 0.5965], ["C", 0.3325, 0.5009, 0.5967], ["C", 0.4984, 0.8336, 0.5965], ["C", 0.4967, 0.3346, 0.5965], ["C", 0.6644, 0.6669, 0.596], ["C", 0.8311, 0.0041, 0.5955], ["C", 0.6633, 0.1679, 0.5966], ["C", 0.8325, 0.5031, 0.5968], ["C", 0.9972, 0.8355, 0.5953], ["C", 0.9995, 0.3365, 0.5973], ["Si", 0.1664, 0.6666, 0.5542], ["Si", 0.334, 0.0007, 0.5545], ["Si", 0.1673, 0.1674, 0.554], ["Si", 0.3332, 0.5, 0.5544], ["Si", 0.4995, 0.8334, 0.5541], ["Si", 0.499, 0.3333, 0.5544], ["Si", 0.6659, 0.6662, 0.5539], ["Si", 0.8326, 0.0009, 0.5536], ["Si", 0.6657, 0.1666, 0.5544], ["Si", 0.8334, 0.5006, 0.5542], ["Si", 0.9995, 0.8334, 0.5534], ["Si", 0.0001, 0.3343, 0.5545], ["C", 0.1667, 0.5, 0.5402], ["C", 0.3333, 0.8333, 0.5402], ["C", 0.1667, 1.0, 0.5402], ["C", 0.3333, 0.3333, 0.5402], ["C", 0.5, 0.6667, 0.5402], ["C", 0.5, 0.1667, 0.5402], ["C", 0.6667, 0.5, 0.5402], ["C", 0.8333, 0.8333, 0.5402], ["C", 0.6667, 1.0, 0.5402], ["C", 0.8333, 0.3333, 0.5402], ["C", 0.0, 0.6667, 0.5402], ["C", 0.0, 0.1667, 0.5402], ["Si", 0.1667, 0.5, 0.4981], ["Si", 0.3333, 0.8333, 0.4981], ["Si", 0.1667, 1.0, 0.4981], ["Si", 0.3333, 0.3333, 0.4981], ["Si", 0.5, 0.6667, 0.4981], ["Si", 0.5, 0.1667, 0.4981], ["Si", 0.6667, 0.5, 0.4981], ["Si", 0.8333, 0.8333, 0.4981], ["Si", 0.6667, 1.0, 0.4981], ["Si", 0.8333, 0.3333, 0.4981], ["Si", 0.0, 0.6667, 0.4981], ["Si", 0.0, 0.1667, 0.4981], ["C", 0.1667, 0.6667, 0.484], ["C", 0.3333, 0.0, 0.484], ["C", 0.1667, 0.1667, 0.484], ["C", 0.3333, 0.5, 0.484], ["C", 0.5, 0.8333, 0.484], ["C", 0.5, 0.3333, 0.484], ["C", 0.6667, 0.6667, 0.484], ["C", 0.8333, 0.0, 0.484], ["C", 0.6667, 0.1667, 0.484], ["C", 0.8333, 0.5, 0.484], ["C", 0.0, 0.8333, 0.484], ["C", 0.0, 0.3333, 0.484], ["Si", 0.1667, 0.6667, 0.442], ["Si", 0.3333, 0.0, 0.442], ["Si", 0.1667, 0.1667, 0.442], ["Si", 0.3333, 0.5, 0.442], ["Si", 0.5, 0.8333, 0.442], ["Si", 0.5, 0.3333, 0.442], ["Si", 0.6667, 0.6667, 0.442], ["Si", 0.8333, 0.0, 0.442], ["Si", 0.6667, 0.1667, 0.442], ["Si", 0.8333, 0.5, 0.442], ["Si", 0.0, 0.8333, 0.442], ["Si", 0.0, 0.3333, 0.442], ["C", 1.0, 0.5, 0.4281], ["C", 0.1667, 0.8333, 0.4281], ["C", 0.0, 0.0, 0.4281], ["C", 0.1667, 0.3333, 0.4281], ["C", 0.3333, 0.6667, 0.4281], ["C", 0.3333, 0.1667, 0.4281], ["C", 0.5, 0.5, 0.4281], ["C", 0.6667, 0.8333, 0.4281], ["C", 0.5, 1.0, 0.4281], ["C", 0.6667, 0.3333, 0.4281], ["C", 0.8333, 0.6667, 0.4281], ["C", 0.8333, 0.1667, 0.4281], ["Si", 1.0, 0.5, 0.3859], ["Si", 0.1667, 0.8333, 0.3859], ["Si", 0.0, 0.0, 0.3859], ["Si", 0.1667, 0.3333, 0.3859], ["Si", 0.3333, 0.6667, 0.3859], ["Si", 0.3333, 0.1667, 0.3859], ["Si", 0.5, 0.5, 0.3859], ["Si", 0.6667, 0.8333, 0.3859], ["Si", 0.5, 1.0, 0.3859], ["Si", 0.6667, 0.3333, 0.3859], ["Si", 0.8333, 0.6667, 0.3859], ["Si", 0.8333, 0.1667, 0.3859], ["C", 0.1667, 0.6667, 0.3719], ["C", 0.3333, 0.0, 0.3719], ["C", 0.1667, 0.1667, 0.3719], ["C", 0.3333, 0.5, 0.3719], ["C", 0.5, 0.8333, 0.3719], ["C", 0.5, 0.3333, 0.3719], ["C", 0.6667, 0.6667, 0.3719], ["C", 0.8333, 0.0, 0.3719], ["C", 0.6667, 0.1667, 0.3719], ["C", 0.8333, 0.5, 0.3719], ["C", 0.0, 0.8333, 0.3719], ["C", 0.0, 0.3333, 0.3719], ["H", 0.1667, 0.6667, 0.3481], ["H", 0.3333, 0.0, 0.3481], ["H", 0.1667, 0.1667, 0.3481], ["H", 0.3333, 0.5, 0.3481], ["H", 0.5, 0.8333, 0.3481], ["H", 0.5, 0.3333, 0.3481], ["H", 0.6667, 0.6667, 0.3481], ["H", 0.8333, 0.0, 0.3481], ["H", 0.6667, 0.1667, 0.3481], ["H", 0.8333, 0.5, 0.3481], ["H", 0.0, 0.8333, 0.3481], ["H", 0.0, 0.3333, 0.3481], ["Si", 0.9996, 0.5015, 1.0], ["Si", 0.1619, 0.8368, 0.9996], ["Si", 0.0032, 0.0057, 0.0028], ["Si", 0.1708, 0.3377, 0.0003], ["Si", 0.3373, 0.6733, 0.9968], ["Si", 0.3359, 0.1725, 0.0013], ["Si", 0.4981, 0.5018, 0.0017], ["Si", 0.6714, 0.834, 0.9994], ["Si", 0.4975, 0.004, 0.9977], ["Si", 0.6685, 0.3351, 0.0007], ["Si", 0.8293, 0.6633, 0.0032], ["Si", 0.8331, 0.1717, 0.9997], ["C", 0.1676, 0.6707, 0.0118], ["C", 0.3314, 0.0021, 0.0132], ["C", 0.1703, 0.172, 0.0153], ["C", 0.3333, 0.5059, 0.0141], ["C", 0.5041, 0.8386, 0.0119], ["C", 0.5029, 0.3365, 0.0146], ["C", 0.6644, 0.6676, 0.0151], ["C", 0.8337, 0.0042, 0.0132], ["C", 0.6648, 0.1669, 0.0139], ["C", 0.8342, 0.4998, 0.0152], ["C", 0.997, 0.8339, 0.0151], ["C", 0.0024, 0.3357, 0.0136], ["Si", 0.1671, 0.6674, 0.0552], ["Si", 0.3331, 0.0002, 0.0558], ["Si", 0.1676, 0.1679, 0.0568], ["Si", 0.3331, 0.5016, 0.056], ["Si", 0.5008, 0.8343, 0.055], ["Si", 0.5007, 0.3337, 0.0565], ["Si", 0.6656, 0.6668, 0.0568], ["Si", 0.8326, 0.0008, 0.056], ["Si", 0.6659, 0.1661, 0.0559], ["Si", 0.8335, 0.4995, 0.0568], ["Si", 0.9999, 0.8333, 0.0568], ["Si", 0.0006, 0.3338, 0.0559], ["C", 0.1667, 0.5, 0.07], ["C", 0.3333, 0.8333, 0.07], ["C", 0.1667, 1.0, 0.07], ["C", 0.3333, 0.3333, 0.07], ["C", 0.5, 0.6667, 0.07], ["C", 0.5, 0.1667, 0.07], ["C", 0.6667, 0.5, 0.07], ["C", 0.8333, 0.8333, 0.07], ["C", 0.6667, 1.0, 0.07], ["C", 0.8333, 0.3333, 0.07], ["C", 0.0, 0.6667, 0.07], ["C", 0.0, 0.1667, 0.07], ["Si", 0.1667, 0.5, 0.1121], ["Si", 0.3333, 0.8333, 0.1121], ["Si", 0.1667, 1.0, 0.1121], ["Si", 0.3333, 0.3333, 0.1121], ["Si", 0.5, 0.6667, 0.1121], ["Si", 0.5, 0.1667, 0.1121], ["Si", 0.6667, 0.5, 0.1121], ["Si", 0.8333, 0.8333, 0.1121], ["Si", 0.6667, 1.0, 0.1121], ["Si", 0.8333, 0.3333, 0.1121], ["Si", 0.0, 0.6667, 0.1121], ["Si", 0.0, 0.1667, 0.1121], ["C", 0.1667, 0.6667, 0.1262], ["C", 0.3333, 0.0, 0.1262], ["C", 0.1667, 0.1667, 0.1262], ["C", 0.3333, 0.5, 0.1262], ["C", 0.5, 0.8333, 0.1262], ["C", 0.5, 0.3333, 0.1262], ["C", 0.6667, 0.6667, 0.1262], ["C", 0.8333, 0.0, 0.1262], ["C", 0.6667, 0.1667, 0.1262], ["C", 0.8333, 0.5, 0.1262], ["C", 0.0, 0.8333, 0.1262], ["C", 0.0, 0.3333, 0.1262], ["Si", 0.1667, 0.6667, 0.1682], ["Si", 0.3333, 0.0, 0.1682], ["Si", 0.1667, 0.1667, 0.1682], ["Si", 0.3333, 0.5, 0.1682], ["Si", 0.5, 0.8333, 0.1682], ["Si", 0.5, 0.3333, 0.1682], ["Si", 0.6667, 0.6667, 0.1682], ["Si", 0.8333, 0.0, 0.1682], ["Si", 0.6667, 0.1667, 0.1682], ["Si", 0.8333, 0.5, 0.1682], ["Si", 0.0, 0.8333, 0.1682], ["Si", 0.0, 0.3333, 0.1682], ["C", 1.0, 0.5, 0.1821], ["C", 0.1667, 0.8333, 0.1821], ["C", 0.0, 0.0, 0.1821], ["C", 0.1667, 0.3333, 0.1821], ["C", 0.3333, 0.6667, 0.1821], ["C", 0.3333, 0.1667, 0.1821], ["C", 0.5, 0.5, 0.1821], ["C", 0.6667, 0.8333, 0.1821], ["C", 0.5, 1.0, 0.1821], ["C", 0.6667, 0.3333, 0.1821], ["C", 0.8333, 0.6667, 0.1821], ["C", 0.8333, 0.1667, 0.1821], ["Si", 1.0, 0.5, 0.2243], ["Si", 0.1667, 0.8333, 0.2243], ["Si", 0.0, 0.0, 0.2243], ["Si", 0.1667, 0.3333, 0.2243], ["Si", 0.3333, 0.6667, 0.2243], ["Si", 0.3333, 0.1667, 0.2243], ["Si", 0.5, 0.5, 0.2243], ["Si", 0.6667, 0.8333, 0.2243], ["Si", 0.5, 1.0, 0.2243], ["Si", 0.6667, 0.3333, 0.2243], ["Si", 0.8333, 0.6667, 0.2243], ["Si", 0.8333, 0.1667, 0.2243], ["C", 0.1667, 0.6667, 0.2383], ["C", 0.3333, 0.0, 0.2383], ["C", 0.1667, 0.1667, 0.2383], ["C", 0.3333, 0.5, 0.2383], ["C", 0.5, 0.8333, 0.2383], ["C", 0.5, 0.3333, 0.2383], ["C", 0.6667, 0.6667, 0.2383], ["C", 0.8333, 0.0, 0.2383], ["C", 0.6667, 0.1667, 0.2383], ["C", 0.8333, 0.5, 0.2383], ["C", 0.0, 0.8333, 0.2383], ["C", 0.0, 0.3333, 0.2383], ["H", 0.1667, 0.6667, 0.2621], ["H", 0.3333, 0.0, 0.2621], ["H", 0.1667, 0.1667, 0.2621], ["H", 0.3333, 0.5, 0.2621], ["H", 0.5, 0.8333, 0.2621], ["H", 0.5, 0.3333, 0.2621], ["H", 0.6667, 0.6667, 0.2621], ["H", 0.8333, 0.0, 0.2621], ["H", 0.6667, 0.1667, 0.2621], ["H", 0.8333, 0.5, 0.2621], ["H", 0.0, 0.8333, 0.2621], ["H", 0.0, 0.3333, 0.2621], ["O", 0.6602, 0.3424, 0.6458], ["O", 0.4813, 0.0097, 0.9616], ["Si", 0.8106, 0.0646, 0.7361], ["Tm", 0.4327, 0.8139, 0.8034], ["Si", 0.4478, 0.1017, 0.8096], ["O", 0.5744, 0.589, 0.8641], ["Tm", 0.6115, 0.833, 0.6966], ["O", 0.7585, 0.2243, 0.8599], ["Tm", 0.4138, 0.3385, 0.8675], ["Si", 0.0687, 0.9289, 0.9444], ["Si", 0.057, 0.1873, 0.8389], ["Tm", 0.9879, 0.1884, 0.6754], ["O", 0.6535, 0.6391, 0.9183], ["O", 0.7382, 0.082, 0.7042], ["O", 0.1674, 0.0245, 0.9181], ["O", 0.0472, 0.6602, 0.6997], ["O", 0.0576, 0.6175, 0.755], ["Si", 0.1625, 0.2111, 0.7287], ["O", 0.1994, 0.1506, 0.6977], ["O", 0.9347, 0.6875, 0.7979], ["O", 0.9164, 0.829, 0.9263], ["O", 0.4823, 0.4849, 0.9652], ["O", 0.2202, 0.8292, 0.7924], ["O", 0.8694, 0.392, 0.7923], ["Tm", 0.7054, 0.4726, 0.7964], ["O", 0.5568, 0.6142, 0.7043], ["O", 0.0724, 0.4233, 0.6942], ["O", 0.6473, 0.9506, 0.8271], ["O", 0.9796, 0.9949, 0.6446], ["O", 0.3657, 0.7076, 0.7033], ["O", 0.6937, 0.8201, 0.9626], ["O", 0.6852, 0.3342, 0.964], ["O", 0.4182, 0.6349, 0.8267], ["O", 0.9854, 0.1415, 0.7234], ["Si", 0.5468, 0.6026, 0.8275], ["O", 0.1251, 0.8444, 0.8574], ["O", 0.3283, 0.1641, 0.6477], ["Si", 0.0255, 0.403, 0.7987], ["O", 0.3112, 0.1102, 0.872], ["O", 0.8248, 0.1751, 0.6471], ["O", 0.8094, 0.6481, 0.9671], ["O", 0.3157, 0.1282, 0.8032], ["O", 0.1405, 0.3961, 0.776], ["O", 0.501, 0.506, 0.648], ["Si", 0.6471, 0.718, 0.888], ["O", 0.5027, 0.9901, 0.6482], ["Tm", 0.4078, 0.1276, 0.9195], ["Tm", 0.2879, 0.8228, 0.6757], ["O", 0.1434, 0.8511, 0.9631], ["O", 0.9736, 0.4811, 0.9638], ["Tm", 0.2326, 0.5634, 0.7409], ["O", 0.359, 0.3304, 0.9152], ["O", 0.3447, 0.1992, 0.9642], ["O", 0.8147, 0.1485, 0.7646], ["O", 0.7142, 0.8893, 0.7403], ["O", 0.9766, 0.2635, 0.8212], ["O", 0.6161, 0.0839, 0.9062], ["Si", 0.8411, 0.8457, 0.6579], ["O", 0.0304, 0.0358, 0.8243], ["O", 0.8104, 0.4031, 0.6932], ["Tm", 0.6151, 0.6577, 0.7539], ["O", 0.153, 0.8362, 0.645], ["Tm", 0.3391, 0.5102, 0.6781], ["Si", 0.0744, 0.6731, 0.7914], ["O", 0.4047, 0.9793, 0.8379], ["Tm", 0.7319, 0.1585, 0.8063], ["Si", 0.3475, 0.1608, 0.6838], ["Tm", 0.6351, 0.1844, 0.6783], ["Si", 0.7622, 0.7327, 0.9442], ["Tm", 0.1034, 0.952, 0.7869], ["O", 0.9986, 0.5175, 0.6475], ["O", 0.1689, 0.3308, 0.6475], ["Si", 0.2912, 0.9488, 0.8654], ["O", 0.5937, 0.2544, 0.8168], ["O", 0.5002, 0.4303, 0.8235], ["Si", 0.977, 0.495, 0.6834], ["O", 0.8332, 0.1962, 0.9633], ["O", 0.1166, 0.5709, 0.8113], ["O", 0.6878, 0.8382, 0.6458], ["O", 0.055, 0.8566, 0.7425], ["O", 0.8299, 0.3501, 0.9142], ["O", 0.5311, 0.4368, 0.7666], ["O", 0.3789, 0.0337, 0.6942], ["Tm", 0.7284, 0.0103, 0.8696], ["O", 0.9778, 0.1324, 0.8711], ["O", 0.8045, 0.6103, 0.7305], ["Tm", 0.6704, 0.5095, 0.6855], ["Tm", 0.0261, 0.9533, 0.8762], ["O", 0.1849, 0.1567, 0.7599], ["Si", 0.8315, 0.3397, 0.9496], ["Tm", 0.3248, 0.3356, 0.79], ["O", 0.4981, 0.3, 0.6944], ["Tm", 0.4543, 0.8526, 0.9279], ["O", 0.3496, 0.6887, 0.9611], ["O", 0.7975, 0.8404, 0.8744], ["O", 0.3358, 0.9077, 0.8976], ["O", 0.5786, 0.299, 0.8909], ["O", 0.4254, 0.6786, 0.7651], ["O", 0.5087, 0.0329, 0.7855], ["Si", 0.6982, 0.247, 0.8907], ["O", 0.5622, 0.8045, 0.8943], ["O", 0.2282, 0.3045, 0.8391], ["O", 0.6757, 0.6764, 0.8034], ["O", 0.196, 0.3372, 0.9638], ["Si", 0.342, 0.3468, 0.9497], ["O", 0.2602, 0.3853, 0.7234], ["O", 0.8346, 0.8682, 0.692], ["Si", 0.9803, 0.6928, 0.7322], ["O", 0.0173, 0.0129, 0.9669], ["O", 0.8298, 0.6927, 0.6469], ["O", 0.3306, 0.6682, 0.6467]]}, "structure_after_r2scan": {"lattice_angstrom": [[9.228, 5.328, 0.0], [-9.228, 5.328, 0.0], [0.0, 0.0, 44.911]], "sites_fractional": [["Si", 0.9994, 0.5024, 0.6113], ["Si", 0.1643, 0.8327, 0.6099], ["Si", 0.998, 0.999, 0.6082], ["Si", 0.1668, 0.3315, 0.6106], ["Si", 0.3307, 0.6634, 0.6102], ["Si", 0.3334, 0.1628, 0.6111], ["Si", 0.4988, 0.4975, 0.6106], ["Si", 0.6661, 0.8315, 0.609], ["Si", 0.4992, 0.9951, 0.6111], ["Si", 0.6629, 0.3318, 0.6096], ["Si", 0.8321, 0.6651, 0.6076], ["Si", 0.8295, 0.1683, 0.6104], ["C", 0.1652, 0.6656, 0.5963], ["C", 0.3338, 0.9983, 0.5965], ["C", 0.1663, 0.1645, 0.5968], ["C", 0.3322, 0.4977, 0.5965], ["C", 0.4992, 0.8298, 0.5965], ["C", 0.4966, 0.3312, 0.5961], ["C", 0.6647, 0.6645, 0.5955], ["C", 0.8316, 0.0013, 0.596], ["C", 0.6636, 0.1647, 0.5963], ["C", 0.8325, 0.4988, 0.5962], ["C", 0.9981, 0.8331, 0.5952], ["C", 0.9997, 0.3342, 0.5974], ["Si", 0.1663, 0.6661, 0.5544], ["Si", 0.334, 1.0, 0.5545], ["Si", 0.1669, 0.1663, 0.5543], ["Si", 0.3331, 0.4994, 0.5544], ["Si", 0.4998, 0.8327, 0.5543], ["Si", 0.4989, 0.3326, 0.5543], ["Si", 0.6657, 0.6659, 0.5538], ["Si", 0.8328, 0.0005, 0.5539], ["Si", 0.6656, 0.166, 0.5543], ["Si", 0.8335, 0.4997, 0.5541], ["Si", 1.0, 0.8334, 0.5536], ["Si", 0.0001, 0.3339, 0.5547], ["C", 0.1667, 0.5, 0.5402], ["C", 0.3333, 0.8333, 0.5402], ["C", 0.1667, 1.0, 0.5402], ["C", 0.3333, 0.3333, 0.5402], ["C", 0.5, 0.6667, 0.5402], ["C", 0.5, 0.1667, 0.5402], ["C", 0.6667, 0.5, 0.5402], ["C", 0.8333, 0.8333, 0.5402], ["C", 0.6667, 1.0, 0.5402], ["C", 0.8333, 0.3333, 0.5402], ["C", 0.0, 0.6667, 0.5402], ["C", 0.0, 0.1667, 0.5402], ["Si", 0.1667, 0.5, 0.4981], ["Si", 0.3333, 0.8333, 0.4981], ["Si", 0.1667, 1.0, 0.4981], ["Si", 0.3333, 0.3333, 0.4981], ["Si", 0.5, 0.6667, 0.4981], ["Si", 0.5, 0.1667, 0.4981], ["Si", 0.6667, 0.5, 0.4981], ["Si", 0.8333, 0.8333, 0.4981], ["Si", 0.6667, 1.0, 0.4981], ["Si", 0.8333, 0.3333, 0.4981], ["Si", 0.0, 0.6667, 0.4981], ["Si", 0.0, 0.1667, 0.4981], ["C", 0.1667, 0.6667, 0.484], ["C", 0.3333, 0.0, 0.484], ["C", 0.1667, 0.1667, 0.484], ["C", 0.3333, 0.5, 0.484], ["C", 0.5, 0.8333, 0.484], ["C", 0.5, 0.3333, 0.484], ["C", 0.6667, 0.6667, 0.484], ["C", 0.8333, 0.0, 0.484], ["C", 0.6667, 0.1667, 0.484], ["C", 0.8333, 0.5, 0.484], ["C", 0.0, 0.8333, 0.484], ["C", 0.0, 0.3333, 0.484], ["Si", 0.1667, 0.6667, 0.442], ["Si", 0.3333, 0.0, 0.442], ["Si", 0.1667, 0.1667, 0.442], ["Si", 0.3333, 0.5, 0.442], ["Si", 0.5, 0.8333, 0.442], ["Si", 0.5, 0.3333, 0.442], ["Si", 0.6667, 0.6667, 0.442], ["Si", 0.8333, 0.0, 0.442], ["Si", 0.6667, 0.1667, 0.442], ["Si", 0.8333, 0.5, 0.442], ["Si", 0.0, 0.8333, 0.442], ["Si", 0.0, 0.3333, 0.442], ["C", 1.0, 0.5, 0.4281], ["C", 0.1667, 0.8333, 0.4281], ["C", 0.0, 0.0, 0.4281], ["C", 0.1667, 0.3333, 0.4281], ["C", 0.3333, 0.6667, 0.4281], ["C", 0.3333, 0.1667, 0.4281], ["C", 0.5, 0.5, 0.4281], ["C", 0.6667, 0.8333, 0.4281], ["C", 0.5, 1.0, 0.4281], ["C", 0.6667, 0.3333, 0.4281], ["C", 0.8333, 0.6667, 0.4281], ["C", 0.8333, 0.1667, 0.4281], ["Si", 1.0, 0.5, 0.3859], ["Si", 0.1667, 0.8333, 0.3859], ["Si", 0.0, 0.0, 0.3859], ["Si", 0.1667, 0.3333, 0.3859], ["Si", 0.3333, 0.6667, 0.3859], ["Si", 0.3333, 0.1667, 0.3859], ["Si", 0.5, 0.5, 0.3859], ["Si", 0.6667, 0.8333, 0.3859], ["Si", 0.5, 1.0, 0.3859], ["Si", 0.6667, 0.3333, 0.3859], ["Si", 0.8333, 0.6667, 0.3859], ["Si", 0.8333, 0.1667, 0.3859], ["C", 0.1667, 0.6667, 0.3719], ["C", 0.3333, 0.0, 0.3719], ["C", 0.1667, 0.1667, 0.3719], ["C", 0.3333, 0.5, 0.3719], ["C", 0.5, 0.8333, 0.3719], ["C", 0.5, 0.3333, 0.3719], ["C", 0.6667, 0.6667, 0.3719], ["C", 0.8333, 0.0, 0.3719], ["C", 0.6667, 0.1667, 0.3719], ["C", 0.8333, 0.5, 0.3719], ["C", 0.0, 0.8333, 0.3719], ["C", 0.0, 0.3333, 0.3719], ["H", 0.1667, 0.6667, 0.3481], ["H", 0.3333, 0.0, 0.3481], ["H", 0.1667, 0.1667, 0.3481], ["H", 0.3333, 0.5, 0.3481], ["H", 0.5, 0.8333, 0.3481], ["H", 0.5, 0.3333, 0.3481], ["H", 0.6667, 0.6667, 0.3481], ["H", 0.8333, 0.0, 0.3481], ["H", 0.6667, 0.1667, 0.3481], ["H", 0.8333, 0.5, 0.3481], ["H", 0.0, 0.8333, 0.3481], ["H", 0.0, 0.3333, 0.3481], ["Si", 0.0004, 0.4996, 0.9999], ["Si", 0.1617, 0.8338, 0.9999], ["Si", 0.004, 0.0038, 0.0026], ["Si", 0.1719, 0.3355, 0.9998], ["Si", 0.3386, 0.6713, 0.9965], ["Si", 0.3357, 0.1694, 0.0018], ["Si", 0.4981, 0.4987, 0.0014], ["Si", 0.671, 0.8312, 0.9992], ["Si", 0.4983, 0.0023, 0.9974], ["Si", 0.6697, 0.3334, 0.0005], ["Si", 0.8302, 0.6616, 0.0035], ["Si", 0.8342, 0.1697, 0.9998], ["C", 0.1684, 0.6686, 0.0118], ["C", 0.3318, 0.9996, 0.0132], ["C", 0.17, 0.1699, 0.0153], ["C", 0.334, 0.5038, 0.0139], ["C", 0.5049, 0.8372, 0.0118], ["C", 0.5037, 0.3343, 0.0146], ["C", 0.6644, 0.6654, 0.0149], ["C", 0.8341, 0.0016, 0.013], ["C", 0.6654, 0.1652, 0.0138], ["C", 0.835, 0.4985, 0.0153], ["C", 0.9973, 0.8324, 0.0153], ["C", 0.0038, 0.3341, 0.0135], ["Si", 0.1671, 0.6667, 0.0551], ["Si", 0.3332, 0.9998, 0.0557], ["Si", 0.1675, 0.1677, 0.0567], ["Si", 0.333, 0.5011, 0.0557], ["Si", 0.5012, 0.8342, 0.0549], ["Si", 0.5011, 0.3334, 0.0564], ["Si", 0.6653, 0.6664, 0.0566], ["Si", 0.8326, 0.0003, 0.0558], ["Si", 0.6659, 0.1657, 0.0557], ["Si", 0.8336, 0.4992, 0.0566], ["Si", 0.9998, 0.833, 0.0567], ["Si", 0.0011, 0.3336, 0.0558], ["C", 0.1667, 0.5, 0.07], ["C", 0.3333, 0.8333, 0.07], ["C", 0.1667, 1.0, 0.07], ["C", 0.3333, 0.3333, 0.07], ["C", 0.5, 0.6667, 0.07], ["C", 0.5, 0.1667, 0.07], ["C", 0.6667, 0.5, 0.07], ["C", 0.8333, 0.8333, 0.07], ["C", 0.6667, 1.0, 0.07], ["C", 0.8333, 0.3333, 0.07], ["C", 0.0, 0.6667, 0.07], ["C", 0.0, 0.1667, 0.07], ["Si", 0.1667, 0.5, 0.1121], ["Si", 0.3333, 0.8333, 0.1121], ["Si", 0.1667, 1.0, 0.1121], ["Si", 0.3333, 0.3333, 0.1121], ["Si", 0.5, 0.6667, 0.1121], ["Si", 0.5, 0.1667, 0.1121], ["Si", 0.6667, 0.5, 0.1121], ["Si", 0.8333, 0.8333, 0.1121], ["Si", 0.6667, 1.0, 0.1121], ["Si", 0.8333, 0.3333, 0.1121], ["Si", 0.0, 0.6667, 0.1121], ["Si", 0.0, 0.1667, 0.1121], ["C", 0.1667, 0.6667, 0.1262], ["C", 0.3333, 0.0, 0.1262], ["C", 0.1667, 0.1667, 0.1262], ["C", 0.3333, 0.5, 0.1262], ["C", 0.5, 0.8333, 0.1262], ["C", 0.5, 0.3333, 0.1262], ["C", 0.6667, 0.6667, 0.1262], ["C", 0.8333, 0.0, 0.1262], ["C", 0.6667, 0.1667, 0.1262], ["C", 0.8333, 0.5, 0.1262], ["C", 0.0, 0.8333, 0.1262], ["C", 0.0, 0.3333, 0.1262], ["Si", 0.1667, 0.6667, 0.1682], ["Si", 0.3333, 0.0, 0.1682], ["Si", 0.1667, 0.1667, 0.1682], ["Si", 0.3333, 0.5, 0.1682], ["Si", 0.5, 0.8333, 0.1682], ["Si", 0.5, 0.3333, 0.1682], ["Si", 0.6667, 0.6667, 0.1682], ["Si", 0.8333, 0.0, 0.1682], ["Si", 0.6667, 0.1667, 0.1682], ["Si", 0.8333, 0.5, 0.1682], ["Si", 0.0, 0.8333, 0.1682], ["Si", 0.0, 0.3333, 0.1682], ["C", 1.0, 0.5, 0.1821], ["C", 0.1667, 0.8333, 0.1821], ["C", 0.0, 0.0, 0.1821], ["C", 0.1667, 0.3333, 0.1821], ["C", 0.3333, 0.6667, 0.1821], ["C", 0.3333, 0.1667, 0.1821], ["C", 0.5, 0.5, 0.1821], ["C", 0.6667, 0.8333, 0.1821], ["C", 0.5, 1.0, 0.1821], ["C", 0.6667, 0.3333, 0.1821], ["C", 0.8333, 0.6667, 0.1821], ["C", 0.8333, 0.1667, 0.1821], ["Si", 1.0, 0.5, 0.2243], ["Si", 0.1667, 0.8333, 0.2243], ["Si", 0.0, 0.0, 0.2243], ["Si", 0.1667, 0.3333, 0.2243], ["Si", 0.3333, 0.6667, 0.2243], ["Si", 0.3333, 0.1667, 0.2243], ["Si", 0.5, 0.5, 0.2243], ["Si", 0.6667, 0.8333, 0.2243], ["Si", 0.5, 1.0, 0.2243], ["Si", 0.6667, 0.3333, 0.2243], ["Si", 0.8333, 0.6667, 0.2243], ["Si", 0.8333, 0.1667, 0.2243], ["C", 0.1667, 0.6667, 0.2383], ["C", 0.3333, 0.0, 0.2383], ["C", 0.1667, 0.1667, 0.2383], ["C", 0.3333, 0.5, 0.2383], ["C", 0.5, 0.8333, 0.2383], ["C", 0.5, 0.3333, 0.2383], ["C", 0.6667, 0.6667, 0.2383], ["C", 0.8333, 0.0, 0.2383], ["C", 0.6667, 0.1667, 0.2383], ["C", 0.8333, 0.5, 0.2383], ["C", 0.0, 0.8333, 0.2383], ["C", 0.0, 0.3333, 0.2383], ["H", 0.1667, 0.6667, 0.2621], ["H", 0.3333, 0.0, 0.2621], ["H", 0.1667, 0.1667, 0.2621], ["H", 0.3333, 0.5, 0.2621], ["H", 0.5, 0.8333, 0.2621], ["H", 0.5, 0.3333, 0.2621], ["H", 0.6667, 0.6667, 0.2621], ["H", 0.8333, 0.0, 0.2621], ["H", 0.6667, 0.1667, 0.2621], ["H", 0.8333, 0.5, 0.2621], ["H", 0.0, 0.8333, 0.2621], ["H", 0.0, 0.3333, 0.2621], ["O", 0.6591, 0.3343, 0.6453], ["O", 0.4841, 0.0074, 0.9611], ["Si", 0.8183, 0.0473, 0.7352], ["Tm", 0.4499, 0.7931, 0.805], ["Si", 0.4693, 0.0852, 0.8081], ["O", 0.5899, 0.5648, 0.8638], ["Tm", 0.609, 0.8118, 0.6975], ["O", 0.7706, 0.2031, 0.8599], ["Tm", 0.4289, 0.3167, 0.8675], ["Si", 0.0671, 0.9219, 0.9447], ["Si", 0.0768, 0.1667, 0.8397], ["Tm", 0.9889, 0.1898, 0.676], ["O", 0.6578, 0.6232, 0.9184], ["O", 0.7477, 0.0687, 0.7033], ["O", 0.1705, 0.0084, 0.9182], ["O", 0.0413, 0.6459, 0.7017], ["O", 0.0806, 0.6053, 0.757], ["Si", 0.1654, 0.1877, 0.7282], ["O", 0.2021, 0.1244, 0.6978], ["O", 0.9593, 0.6713, 0.8006], ["O", 0.9153, 0.8235, 0.9266], ["O", 0.4831, 0.4792, 0.9649], ["O", 0.2428, 0.8118, 0.7941], ["O", 0.8958, 0.3762, 0.7926], ["Tm", 0.7322, 0.4596, 0.7915], ["O", 0.551, 0.5913, 0.7048], ["O", 0.0647, 0.4105, 0.6935], ["O", 0.666, 0.9292, 0.8269], ["O", 0.9758, 0.9845, 0.6461], ["O", 0.3651, 0.6908, 0.7031], ["O", 0.6895, 0.8138, 0.9615], ["O", 0.6884, 0.3312, 0.9637], ["O", 0.437, 0.6028, 0.8239], ["O", 0.9882, 0.1136, 0.7217], ["Si", 0.5684, 0.5752, 0.8267], ["O", 0.1503, 0.8194, 0.8588], ["O", 0.3305, 0.1556, 0.6474], ["Si", 0.0488, 0.3851, 0.8], ["O", 0.3098, 0.088, 0.8719], ["O", 0.8243, 0.1723, 0.6471], ["O", 0.8095, 0.6442, 0.9675], ["O", 0.3365, 0.1101, 0.8013], ["O", 0.1634, 0.3805, 0.777], ["O", 0.5031, 0.501, 0.6471], ["Si", 0.6573, 0.6969, 0.8869], ["O", 0.5036, 0.9831, 0.6474], ["Tm", 0.4053, 0.1105, 0.9225], ["Tm", 0.2857, 0.8086, 0.676], ["O", 0.1398, 0.8434, 0.9636], ["O", 0.9757, 0.4781, 0.9637], ["Tm", 0.2482, 0.5482, 0.7423], ["O", 0.3673, 0.3176, 0.9153], ["O", 0.3435, 0.1925, 0.9647], ["O", 0.8323, 0.1349, 0.7638], ["O", 0.72, 0.8733, 0.7395], ["O", 0.9957, 0.2411, 0.8215], ["O", 0.6583, 0.0622, 0.9078], ["Si", 0.8414, 0.8295, 0.6585], ["O", 0.0509, 0.0151, 0.8252], ["O", 0.8047, 0.3958, 0.6928], ["Tm", 0.6287, 0.64, 0.7543], ["O", 0.1556, 0.832, 0.6454], ["Tm", 0.3373, 0.4972, 0.6775], ["Si", 0.0977, 0.656, 0.7944], ["O", 0.4297, 0.9746, 0.8385], ["Tm", 0.7515, 0.1401, 0.8063], ["Si", 0.3515, 0.1465, 0.6833], ["Tm", 0.6378, 0.1724, 0.6778], ["Si", 0.7613, 0.7252, 0.9442], ["Tm", 0.1235, 0.9347, 0.7876], ["O", 0.9976, 0.5155, 0.6479], ["O", 0.1693, 0.3243, 0.6471], ["Si", 0.3139, 0.9379, 0.8659], ["O", 0.6178, 0.2387, 0.8125], ["O", 0.5225, 0.4043, 0.8234], ["Si", 0.9725, 0.4867, 0.6838], ["O", 0.8354, 0.1924, 0.9635], ["O", 0.1412, 0.5521, 0.8132], ["O", 0.6912, 0.8307, 0.6465], ["O", 0.0654, 0.84, 0.7438], ["O", 0.8361, 0.3409, 0.9142], ["O", 0.5352, 0.4202, 0.7657], ["O", 0.3893, 0.023, 0.6933], ["Tm", 0.7497, 0.9907, 0.8695], ["O", 0.9968, 0.1102, 0.8716], ["O", 0.8165, 0.5823, 0.7427], ["Tm", 0.6633, 0.4966, 0.6813], ["Tm", 0.0415, 0.9265, 0.875], ["O", 0.1923, 0.1405, 0.7598], ["Si", 0.8349, 0.3356, 0.9496], ["Tm", 0.3407, 0.3172, 0.7905], ["O", 0.499, 0.2891, 0.6932], ["Tm", 0.4873, 0.8509, 0.9283], ["O", 0.3566, 0.6873, 0.9611], ["O", 0.8101, 0.8145, 0.8732], ["O", 0.3684, 0.9101, 0.8984], ["O", 0.5783, 0.2547, 0.8919], ["O", 0.4423, 0.6669, 0.7646], ["O", 0.5264, 0.0075, 0.7852], ["Si", 0.711, 0.2197, 0.8916], ["O", 0.5712, 0.7831, 0.8919], ["O", 0.2468, 0.2855, 0.8394], ["O", 0.6975, 0.6534, 0.8028], ["O", 0.1988, 0.3332, 0.9632], ["Si", 0.3442, 0.3398, 0.9494], ["O", 0.2503, 0.3607, 0.7203], ["O", 0.8198, 0.8122, 0.6927], ["Si", 0.9901, 0.6725, 0.7367], ["O", 0.0193, 0.0104, 0.9666], ["O", 0.83, 0.6804, 0.645], ["O", 0.3293, 0.6603, 0.6465]]}, "definitions": "The barrier for holes is the channel's valence edge less the insulator's, and that for electrons is the insulator's conduction edge less the channel's. By our own rule, the glass's valence edge passes over one filled level for every 20 anions, which in oxides usually puts it 0.2 to 0.7 eV under the highest, and with nitrogen can put it further. Its conduction edge passes over up to as many empty levels that are spread over fewer than ten atoms.", "run_times": ["r²SCAN and HSE06 on the channel's crystal in our DFT code (8 atoms): 8 s on 16 vCPUs (Intel Xeon).", "melt, quench and vibrations of the glass with PET-MAD, 6 runs (110 atoms): 1,064 to 2,421 s each on 4 vCPUs (AMD EPYC, Intel Xeon).", "r²SCAN relaxation of the glass in our DFT code, 6 runs (110 atoms): 230 to 1,278 s each on 16 vCPUs (AMD EPYC, Intel Xeon).", "levels of the glass in our DFT code, once with HSE06 and twice with dielectric-dependent PBE0, 6 runs (110 atoms): 222 to 451 s each on 16 vCPUs (AMD EPYC, Intel Xeon).", "melt and quench of the insulator on the channel with PET-MAD, 10 runs (279 atoms): 735 to 2,079 s each on 16 vCPUs (AMD EPYC, Intel Xeon).", "r²SCAN relaxation of the stack in our DFT code, 10 runs (375 atoms): 223 to 399 s each on 16 vCPUs (AMD EPYC, Intel Xeon)."]}